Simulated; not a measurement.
{"formula": "Mg2HfSnO6", "space_group": "R3", "property": "piezoelectric response", "method": {"name": "r²SCAN, from the Berry phases and stresses of strained cells, the Born charges and the vibrations at Γ, at 0 K", "program": "dft", "known_error": "In our tests of r²SCAN on three crystals like wurtzite, d₃₃ was 2 to 20% from the measured one, and a soft crystal's coefficients, or those whose electrons' and atoms' parts largely cancel, can be much further off."}, "notes": ["The coefficients are the independent ones of one domain, in Voigt's notation, with x along a and y in the plane of a and b. e is for a held strain, and d for a free crystal. Both change sign in the inverted crystal.", "The values leave out spin–orbit coupling.", "The remaining notes are on the crystal's structure and ground state.", "The gap in r²SCAN is typically 20 to 30% too narrow, by our tests."], "values": {"largest_longitudinal_e_C_per_m2": 0.47, "largest_longitudinal_d_pC_per_N": 1.6, "largest_shear_d_pC_per_N": 3.8, "size_of_hydrostatic_d_pC_per_N": 2.9, "largest_longitudinal_g_mV_m_per_N": 13.9, "largest_thickness_coupling_k2_percent": 0.6, "largest_shear_thickness_coupling_k2_percent": 0.9, "largest_clamped_film_e31f_C_per_m2": 0.59, "largest_harvesting_figure_GPa": 2.9, "e_C_per_m2": {"e11": -0.01, "e14": -0.04, "e15": 0.29, "e22": 0.24, "e31": -0.53, "e33": -0.47}, "d_pC_per_N": {"d11": 0.0, "d14": -0.3, "d15": 2.9, "d22": 1.3, "d31": -1.0, "d33": -0.9}, "elastic_constants_GPa": {"C11": 316, "C12": 123, "C13": 106, "C33": 284, "C44": 104, "C14": 2.9, "C15": -3.5}}, "structure": {"cell": {"a": 5.249, "c": 14.147}, "sites": [["Mg", "3a", 0, 0, 0], ["Mg", "3a", 0, 0, 0.4973], ["Hf", "3a", 0, 0, 0.2094], ["Sn", "3a", 0, 0, 0.707], ["O", "9b", 0.0354, 0.6727, 0.2735], ["O", "9b", 0.0352, 0.3607, 0.7728]], "relaxed_in": "r²SCAN", "starting_structure": "a calculated one from the Alexandria database"}, "ground_state": {"method": "r²SCAN", "program": "dft", "energy_above_hull_meV_per_atom": 26, "magnetic_order": "none"}, "notes_on_the_results": {"notes": ["The longitudinal e is largest in size along c, at −0.47 C/m². Of that, +0.25 comes from the electrons with the atoms held, and −0.72 from the atoms' shifts, to which the vibration at 250 cm⁻¹ (48% O, 24% Sn and 20% Mg, by kinetic energy) gives −1.11.", "A plate's most nearly longitudinal thickness vibration has a coupling k² of up to 0.6%, with the plate's normal along c. Along it, the static permittivity with the cell held is 14.7, and the stiffness against stretching is 284 GPa. A shear thickness vibration's k² is up to 0.9%, with the normal along (x, y, z) = (0.75, 0.64, 0.14). Its motion is along (x, y, z) = (−0.24, 0.05, 0.97), with an e of 0.33 C/m² in size and a stiffness at zero field of 103 GPa. The static permittivity along that normal is 12.5.", "In a film that its substrate holds in the plane, the transverse coefficient e₃₁,f, which is the charge on its faces for a stretch in the plane, is up to 0.59 C/m² in size, with the film's normal along (x, y, z) = (−0.70, 0.00, 0.71). With that normal, e₃₁,f is −0.59 C/m² for a stretch along (x, y, z) = (0.62, −0.48, 0.61), against −0.26 for one across that. Of the −0.59, 0.00 comes from the electrons with the atoms held, and −0.59 from the atoms' shifts. The harvesting figure e₃₁,f²/ε is up to 2.9 GPa, with the normal along (x, y, z) = (0.32, 0.66, 0.68), where the film's relative permittivity is 13.5.", "In size, the largest longitudinal d is 1.6 pC/N, along (x, y, z) = (0.00, 0.95, 0.30). The largest voltage coefficient g of a plate with electrodes on its faces, which is d over the free crystal's permittivity, both along its normal, is 13.9 mV m/N, along (x, y, z) = (0.00, 0.96, 0.28). The largest shear coefficient of any cut is 3.8 pC/N in size, with the field along a, and the shear in a plane that contains the field. The hydrostatic coefficient, which is the polarisation that an equal pressure on all sides gives, is 2.9 pC/N in size. For a field along the polar axis, in whichever sense gives the larger result, the least of the three principal strain coefficients is 0.9 pC/N, so the crystal swells in every direction."]}, "run_times": {"this_property": ["r²SCAN DFPT Γ-point phonons, permittivity and Born charges with their ground state (10 atoms, 98 k-points, further k-points of its own for the field's response): 18 s on 16 vCPUs (Intel Xeon).", "r²SCAN single point with Berry-phase polarisation, 5 runs (10 atoms, 5×5×5 k-mesh): 16 to 50 s each on 4 vCPUs (Intel Xeon), summing to 2.6 min.", "Together these used 15 vCPU-minutes."]}}